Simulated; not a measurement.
{"formula": "CrMoSe4", "space_group": "P-6m2", "property": "altermagnetism and spin splitting", "method": {"name": "r²SCAN+rVV10", "program": "dft", "known_error": "Its classing of a given order agreed with a second analysis for all 137 antiferromagnets in our tests, so it is as sure as the calculated order and structure."}, "notes": ["The remaining notes are on the crystal's structure and ground state.", "r²SCAN+rVV10 can give a metal moments that are too large, or that the real one lacks, and can choose the wrong order."], "caution": "The crystal's structure or ground state is in some doubt; see the notes after the results.", "values": {"is_altermagnet": false, "largest_spin_moment_within_a_sphere_μB": 2.18}, "structure": {"cell": {"a": 3.309, "c": 13.032}, "sites": [["Cr", "1a", 0, 0, 0], ["Mo", "1b", 0, 0, 0.5], ["Se", "2h", "1/3", "2/3", 0.1202], ["Se", "2i", "2/3", "1/3", 0.373]], "relaxed_in": "r²SCAN+rVV10", "starting_structure": "a calculated one, made by putting other elements into a structure from the Materials Project or the Crystallography Open Database and relaxing it with the learned potential PET-OMat"}, "ground_state": {"method": "r²SCAN+rVV10", "program": "dft", "energy_above_hull_meV_per_atom": 79, "magnetic_order": "antiferromagnetic"}, "notes_on_the_results": {"notes": ["In the calculated order, spins are opposed in 2/3 of the Cr–Cr pairs at 3.31 Å. The real crystal's pattern can be another.", "It isn't an altermagnet, since a translation takes one spin's atoms to the other's, which makes the two spins' bands the same at every k-point. None of the orders that were searched is one.", "The remaining notes are on the crystal's structure and ground state.", "The crystal's relaxation moved far from the starting structure.", "The crystal's relaxation began in space group Amm2 with 6 atoms in the primitive cell, and ended within 0.03 Å of the higher symmetry of space group P-6m2.", "The ground state's bands, in r²SCAN+rVV10, touch or overlap only slightly, and that functional can close a real gap."]}}